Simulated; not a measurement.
{"material": "amorphous Ba₀.₇Ti₀.₃O₁.₃ on 4H-SiC", "family": "amorphous insulators on GaN and silicon carbide", "design": {"channel": "4H-SiC", "host": "Ba", "guest": "Ti", "share": 0.3, "nitrogen": 0}, "what": "one periodic stack of amorphous Ba₀.₇Ti₀.₃O₁.₃ and 4H-SiC(0001), with two interfaces", "formula": "Ba28Ti12C120H24O64Si120", "method": "Quenched from the melt with the learned potential PET-MAD, and partly relaxed in r²SCAN with the channel's inner planes held. The barriers use this stack's line-up, HSE06 edges for the channel, and dielectric-dependent PBE0 edges for the vibrating glass. The channel is two mirrored halves, whose backs are capped with hydrogen and face each other across a gap.", "check_against_measurements": {"summary": "Barriers for holes were compared with 18 photoemission values from three groups, mostly of simple oxides on GaN. A change of insulator within one group's values was 0.63 eV off, against 1.03 eV for predicting no change, but among the metal oxides alone it was hardly better than predicting no change. Barriers for electrons failed the same check (1.6 eV off, no better than no change), and oxynitrides, the interface's own dipole and the other properties are unchecked.", "properties": {"barrier for holes": {"bar": "missed, with an error in a change of 0.63 eV, where 0.5 was allowed and predicting no change gives 1.03", "least_change_taken_as_resolved": "0.65 eV"}}, "failed": {"barrier for electrons": "an error in a change of 1.63 eV, against a bar of 0.50 and 1.60 for predicting no change"}}, "known_limit": "Against 12 measured cases on GaN and SiC, ten of this method's conduction edges were within about 0.8 eV, as often high as low. MgO's was about 3 eV too low, and that of an oxide of Al and Ti 1.5 eV too high. So a change in the barrier for electrons between insulators was no better than predicting none.", "caveats": ["By our own rule, a cell is partly crystallised if its cations' strongest Bragg peak is over half a perfect crystal's. Glassy ones have 0.15 to 0.4 of it, and some lie between.", "The hybrid's gaps of these glasses can miss those of real films by about 2 eV either way. Silica's is 9.9 eV against a measured 8.9 (Afanas'ev and Stesmans, 2000), and MgO's barriers on GaN are 2.3 eV for holes and 0.1 for electrons, against a measured 1.2 and 2.8 (Supardan and colleagues, 2019)."], "quench_ps": 13.8, "partly_crystallised": false, "strongest_bragg_peak_of_the_cations": 0.172, "barriers_ev": {"electrons": -0.365, "holes": 2.405}, "r2scan_gap_at_one_k_point_ev": 1.863, "largest_force_left_ev_angstrom": 0.169, "structure_from_learned_potential": {"lattice_angstrom": [[9.228, 5.328, 0.0], [-9.228, 5.328, 0.0], [0.0, 0.0, 50.277]], "sites_fractional": [["Si", 0.9985, 0.5004, 0.5466], ["Si", 0.1671, 0.834, 0.5455], ["Si", 0.0021, 0.0036, 0.5439], ["Si", 0.1657, 0.3365, 0.5467], ["Si", 0.3375, 0.6709, 0.5452], ["Si", 0.3323, 0.1675, 0.5458], ["Si", 0.5056, 0.5049, 0.5448], ["Si", 0.6724, 0.8361, 0.5435], ["Si", 0.5021, 0.9997, 0.5441], ["Si", 0.6592, 0.3313, 0.5459], ["Si", 0.8341, 0.6664, 0.545], ["Si", 0.8327, 0.1721, 0.5469], ["C", 0.168, 0.6679, 0.5336], ["C", 0.3336, 0.0, 0.5331], ["C", 0.1672, 0.1699, 0.5329], ["C", 0.3355, 0.5028, 0.5335], ["C", 0.5039, 0.8342, 0.5319], ["C", 0.4969, 0.3348, 0.5324], ["C", 0.6708, 0.6696, 0.532], ["C", 0.8357, 0.005, 0.5329], ["C", 0.666, 0.168, 0.5327], ["C", 0.8312, 0.4991, 0.5333], ["C", 0.0009, 0.8342, 0.5326], ["C", 1.0, 0.3356, 0.5332], ["Si", 0.1667, 0.6666, 0.4955], ["Si", 0.3332, 0.0, 0.4952], ["Si", 0.1668, 0.1677, 0.4953], ["Si", 0.3333, 0.5001, 0.4955], ["Si", 0.5005, 0.8332, 0.4946], ["Si", 0.4992, 0.3334, 0.4951], ["Si", 0.6674, 0.6668, 0.4946], ["Si", 0.8338, 0.0015, 0.4951], ["Si", 0.6669, 0.1673, 0.4953], ["Si", 0.8328, 0.4995, 0.4955], ["Si", 0.0002, 0.8332, 0.495], ["Si", 0.9997, 0.3336, 0.4957], ["C", 0.1667, 0.5, 0.4826], ["C", 0.3333, 0.8333, 0.4826], ["C", 0.1667, 1.0, 0.4826], ["C", 0.3333, 0.3333, 0.4826], ["C", 0.5, 0.6667, 0.4826], ["C", 0.5, 0.1667, 0.4826], ["C", 0.6667, 0.5, 0.4826], ["C", 0.8333, 0.8333, 0.4826], ["C", 0.6667, 1.0, 0.4826], ["C", 0.8333, 0.3333, 0.4826], ["C", 0.0, 0.6667, 0.4826], ["C", 0.0, 0.1667, 0.4826], ["Si", 0.1667, 0.5, 0.4449], ["Si", 0.3333, 0.8333, 0.4449], ["Si", 0.1667, 1.0, 0.4449], ["Si", 0.3333, 0.3333, 0.4449], ["Si", 0.5, 0.6667, 0.4449], ["Si", 0.5, 0.1667, 0.4449], ["Si", 0.6667, 0.5, 0.4449], ["Si", 0.8333, 0.8333, 0.4449], ["Si", 0.6667, 1.0, 0.4449], ["Si", 0.8333, 0.3333, 0.4449], ["Si", 0.0, 0.6667, 0.4449], ["Si", 0.0, 0.1667, 0.4449], ["C", 0.1667, 0.6667, 0.4324], ["C", 0.3333, 0.0, 0.4324], ["C", 0.1667, 0.1667, 0.4324], ["C", 0.3333, 0.5, 0.4324], ["C", 0.5, 0.8333, 0.4324], ["C", 0.5, 0.3333, 0.4324], ["C", 0.6667, 0.6667, 0.4324], ["C", 0.8333, 0.0, 0.4324], ["C", 0.6667, 0.1667, 0.4324], ["C", 0.8333, 0.5, 0.4324], ["C", 0.0, 0.8333, 0.4324], ["C", 0.0, 0.3333, 0.4324], ["Si", 0.1667, 0.6667, 0.3948], ["Si", 0.3333, 0.0, 0.3948], ["Si", 0.1667, 0.1667, 0.3948], ["Si", 0.3333, 0.5, 0.3948], ["Si", 0.5, 0.8333, 0.3948], ["Si", 0.5, 0.3333, 0.3948], ["Si", 0.6667, 0.6667, 0.3948], ["Si", 0.8333, 0.0, 0.3948], ["Si", 0.6667, 0.1667, 0.3948], ["Si", 0.8333, 0.5, 0.3948], ["Si", 0.0, 0.8333, 0.3948], ["Si", 0.0, 0.3333, 0.3948], ["C", 1.0, 0.5, 0.3824], ["C", 0.1667, 0.8333, 0.3824], ["C", 0.0, 0.0, 0.3824], ["C", 0.1667, 0.3333, 0.3824], ["C", 0.3333, 0.6667, 0.3824], ["C", 0.3333, 0.1667, 0.3824], ["C", 0.5, 0.5, 0.3824], ["C", 0.6667, 0.8333, 0.3824], ["C", 0.5, 1.0, 0.3824], ["C", 0.6667, 0.3333, 0.3824], ["C", 0.8333, 0.6667, 0.3824], ["C", 0.8333, 0.1667, 0.3824], ["Si", 1.0, 0.5, 0.3447], ["Si", 0.1667, 0.8333, 0.3447], ["Si", 0.0, 0.0, 0.3447], ["Si", 0.1667, 0.3333, 0.3447], ["Si", 0.3333, 0.6667, 0.3447], ["Si", 0.3333, 0.1667, 0.3447], ["Si", 0.5, 0.5, 0.3447], ["Si", 0.6667, 0.8333, 0.3447], ["Si", 0.5, 1.0, 0.3447], ["Si", 0.6667, 0.3333, 0.3447], ["Si", 0.8333, 0.6667, 0.3447], ["Si", 0.8333, 0.1667, 0.3447], ["C", 0.1667, 0.6667, 0.3322], ["C", 0.3333, 0.0, 0.3322], ["C", 0.1667, 0.1667, 0.3322], ["C", 0.3333, 0.5, 0.3322], ["C", 0.5, 0.8333, 0.3322], ["C", 0.5, 0.3333, 0.3322], ["C", 0.6667, 0.6667, 0.3322], ["C", 0.8333, 0.0, 0.3322], ["C", 0.6667, 0.1667, 0.3322], ["C", 0.8333, 0.5, 0.3322], ["C", 0.0, 0.8333, 0.3322], ["C", 0.0, 0.3333, 0.3322], ["H", 0.1667, 0.6667, 0.3109], ["H", 0.3333, 0.0, 0.3109], ["H", 0.1667, 0.1667, 0.3109], ["H", 0.3333, 0.5, 0.3109], ["H", 0.5, 0.8333, 0.3109], ["H", 0.5, 0.3333, 0.3109], ["H", 0.6667, 0.6667, 0.3109], ["H", 0.8333, 0.0, 0.3109], ["H", 0.6667, 0.1667, 0.3109], ["H", 0.8333, 0.5, 0.3109], ["H", 0.0, 0.8333, 0.3109], ["H", 0.0, 0.3333, 0.3109], ["Si", 0.0007, 0.5011, 0.9987], ["Si", 0.1721, 0.8351, 0.9992], ["Si", 0.9968, 0.9999, 0.9984], ["Si", 0.1654, 0.3356, 0.9974], ["Si", 0.3328, 0.6665, 0.01], ["Si", 0.3324, 0.166, 0.9965], ["Si", 0.503, 0.5012, 0.0005], ["Si", 0.6618, 0.8286, 0.999], ["Si", 0.498, 0.0019, 0.9996], ["Si", 0.6692, 0.3367, 0.0005], ["Si", 0.8397, 0.6729, 0.0007], ["Si", 0.8298, 0.1648, 0.9976], ["C", 0.1656, 0.6662, 0.0134], ["C", 0.3336, 0.003, 0.0122], ["C", 0.167, 0.1689, 0.0105], ["C", 0.3348, 0.499, 0.0124], ["C", 0.4996, 0.8351, 0.0134], ["C", 0.4987, 0.3325, 0.0118], ["C", 0.6683, 0.6668, 0.0128], ["C", 0.8288, 0.998, 0.0115], ["C", 0.6665, 0.1682, 0.0119], ["C", 0.8357, 0.5031, 0.0126], ["C", 0.0048, 0.8367, 0.0122], ["C", 0.9986, 0.3326, 0.0113], ["Si", 0.1652, 0.6667, 0.0511], ["Si", 0.3331, 0.0016, 0.0495], ["Si", 0.1664, 0.1666, 0.0487], ["Si", 0.3333, 0.4981, 0.0509], ["Si", 0.5013, 0.8352, 0.0511], ["Si", 0.4995, 0.3324, 0.0496], ["Si", 0.6677, 0.6669, 0.0501], ["Si", 0.833, 1.0, 0.0492], ["Si", 0.6669, 0.1674, 0.0496], ["Si", 0.8336, 0.5001, 0.05], ["Si", 0.0012, 0.8346, 0.0497], ["Si", 0.999, 0.332, 0.0491], ["C", 0.1667, 0.5, 0.0625], ["C", 0.3333, 0.8333, 0.0625], ["C", 0.1667, 1.0, 0.0625], ["C", 0.3333, 0.3333, 0.0625], ["C", 0.5, 0.6667, 0.0625], ["C", 0.5, 0.1667, 0.0625], ["C", 0.6667, 0.5, 0.0625], ["C", 0.8333, 0.8333, 0.0625], ["C", 0.6667, 1.0, 0.0625], ["C", 0.8333, 0.3333, 0.0625], ["C", 0.0, 0.6667, 0.0625], ["C", 0.0, 0.1667, 0.0625], ["Si", 0.1667, 0.5, 0.1002], ["Si", 0.3333, 0.8333, 0.1002], ["Si", 0.1667, 1.0, 0.1002], ["Si", 0.3333, 0.3333, 0.1002], ["Si", 0.5, 0.6667, 0.1002], ["Si", 0.5, 0.1667, 0.1002], ["Si", 0.6667, 0.5, 0.1002], ["Si", 0.8333, 0.8333, 0.1002], ["Si", 0.6667, 1.0, 0.1002], ["Si", 0.8333, 0.3333, 0.1002], ["Si", 0.0, 0.6667, 0.1002], ["Si", 0.0, 0.1667, 0.1002], ["C", 0.1667, 0.6667, 0.1127], ["C", 0.3333, 0.0, 0.1127], ["C", 0.1667, 0.1667, 0.1127], ["C", 0.3333, 0.5, 0.1127], ["C", 0.5, 0.8333, 0.1127], ["C", 0.5, 0.3333, 0.1127], ["C", 0.6667, 0.6667, 0.1127], ["C", 0.8333, 0.0, 0.1127], ["C", 0.6667, 0.1667, 0.1127], ["C", 0.8333, 0.5, 0.1127], ["C", 0.0, 0.8333, 0.1127], ["C", 0.0, 0.3333, 0.1127], ["Si", 0.1667, 0.6667, 0.1503], ["Si", 0.3333, 0.0, 0.1503], ["Si", 0.1667, 0.1667, 0.1503], ["Si", 0.3333, 0.5, 0.1503], ["Si", 0.5, 0.8333, 0.1503], ["Si", 0.5, 0.3333, 0.1503], ["Si", 0.6667, 0.6667, 0.1503], ["Si", 0.8333, 0.0, 0.1503], ["Si", 0.6667, 0.1667, 0.1503], ["Si", 0.8333, 0.5, 0.1503], ["Si", 0.0, 0.8333, 0.1503], ["Si", 0.0, 0.3333, 0.1503], ["C", 1.0, 0.5, 0.1627], ["C", 0.1667, 0.8333, 0.1627], ["C", 0.0, 0.0, 0.1627], ["C", 0.1667, 0.3333, 0.1627], ["C", 0.3333, 0.6667, 0.1627], ["C", 0.3333, 0.1667, 0.1627], ["C", 0.5, 0.5, 0.1627], ["C", 0.6667, 0.8333, 0.1627], ["C", 0.5, 1.0, 0.1627], ["C", 0.6667, 0.3333, 0.1627], ["C", 0.8333, 0.6667, 0.1627], ["C", 0.8333, 0.1667, 0.1627], ["Si", 1.0, 0.5, 0.2003], ["Si", 0.1667, 0.8333, 0.2003], ["Si", 0.0, 0.0, 0.2003], ["Si", 0.1667, 0.3333, 0.2003], ["Si", 0.3333, 0.6667, 0.2003], ["Si", 0.3333, 0.1667, 0.2003], ["Si", 0.5, 0.5, 0.2003], ["Si", 0.6667, 0.8333, 0.2003], ["Si", 0.5, 1.0, 0.2003], ["Si", 0.6667, 0.3333, 0.2003], ["Si", 0.8333, 0.6667, 0.2003], ["Si", 0.8333, 0.1667, 0.2003], ["C", 0.1667, 0.6667, 0.2129], ["C", 0.3333, 0.0, 0.2129], ["C", 0.1667, 0.1667, 0.2129], ["C", 0.3333, 0.5, 0.2129], ["C", 0.5, 0.8333, 0.2129], ["C", 0.5, 0.3333, 0.2129], ["C", 0.6667, 0.6667, 0.2129], ["C", 0.8333, 0.0, 0.2129], ["C", 0.6667, 0.1667, 0.2129], ["C", 0.8333, 0.5, 0.2129], ["C", 0.0, 0.8333, 0.2129], ["C", 0.0, 0.3333, 0.2129], ["H", 0.1667, 0.6667, 0.2341], ["H", 0.3333, 0.0, 0.2341], ["H", 0.1667, 0.1667, 0.2341], ["H", 0.3333, 0.5, 0.2341], ["H", 0.5, 0.8333, 0.2341], ["H", 0.5, 0.3333, 0.2341], ["H", 0.6667, 0.6667, 0.2341], ["H", 0.8333, 0.0, 0.2341], ["H", 0.6667, 0.1667, 0.2341], ["H", 0.8333, 0.5, 0.2341], ["H", 0.0, 0.8333, 0.2341], ["H", 0.0, 0.3333, 0.2341], ["Ba", 0.7377, 0.634, 0.7271], ["O", 0.8366, 0.6782, 0.5783], ["O", 0.9113, 0.4134, 0.8817], ["O", 0.0018, 0.9965, 0.5773], ["O", 0.0757, 0.348, 0.8463], ["Ba", 0.2969, 0.4341, 0.7331], ["O", 0.545, 0.6639, 0.7545], ["O", 0.0122, 0.5191, 0.9673], ["O", 0.1224, 0.8637, 0.8143], ["O", 0.8723, 0.0716, 0.7961], ["Ba", 0.1469, 0.259, 0.8024], ["O", 0.4421, 0.2594, 0.6643], ["O", 0.5624, 0.9429, 0.6253], ["O", 0.5343, 0.5574, 0.6861], ["Ti", 0.8724, 0.0619, 0.7064], ["O", 0.228, 0.9577, 0.8719], ["O", 0.0557, 0.2202, 0.7078], ["O", 0.8405, 0.9234, 0.7312], ["Ti", 0.0937, 0.4878, 0.8689], ["O", 0.8355, 0.8017, 0.6194], ["O", 0.7398, 0.118, 0.7129], ["O", 0.3561, 0.6916, 0.5782], ["Ba", 0.6693, 0.9619, 0.7625], ["O", 0.6277, 0.8037, 0.9677], ["Ti", 0.5848, 0.4465, 0.6669], ["O", 0.9836, 0.9889, 0.9667], ["Ba", 0.1724, 0.5369, 0.6149], ["Ba", 0.7258, 0.487, 0.8697], ["Ba", 0.9872, 0.4254, 0.6881], ["Ba", 0.8027, 0.8343, 0.8205], ["O", 0.85, 0.9804, 0.6738], ["Ba", 0.9897, 0.357, 0.9327], ["O", 0.4946, 0.9879, 0.968], ["Ba", 0.3476, 0.3442, 0.6097], ["O", 0.1534, 0.8349, 0.5788], ["Ti", 0.3842, 0.1328, 0.8584], ["Ba", 0.0398, 0.0961, 0.8676], ["O", 0.169, 0.343, 0.5788], ["Ba", 0.0951, 0.6207, 0.7943], ["O", 0.4642, 0.2523, 0.8862], ["Ba", 0.1211, 0.9418, 0.9339], ["O", 0.9281, 0.76, 0.8591], ["O", 0.0752, 0.8008, 0.709], ["Ba", 0.5535, 0.1525, 0.9307], ["O", 0.3369, 0.1649, 0.9638], ["Ba", 0.3246, 0.3485, 0.9257], ["O", 0.8364, 0.6757, 0.9675], ["Ba", 0.8977, 0.0815, 0.6173], ["Ba", 0.5296, 0.1628, 0.711], ["O", 0.6365, 0.3221, 0.5775], ["O", 0.2819, 0.5174, 0.784], ["O", 0.8197, 0.1618, 0.9653], ["O", 0.5937, 0.5455, 0.8041], ["Ba", 0.413, 0.138, 0.789], ["Ba", 0.366, 0.7401, 0.946], ["Ti", 0.2483, 0.8041, 0.715], ["Ba", 0.3837, 0.0386, 0.6143], ["O", 0.5237, 0.68, 0.619], ["O", 0.5339, 0.5278, 0.5772], ["Ba", 0.1603, 0.1433, 0.6694], ["Ba", 0.9445, 0.7366, 0.6617], ["O", 0.5016, 0.9782, 0.5766], ["O", 0.6622, 0.5074, 0.9187], ["O", 0.649, 0.5139, 0.6313], ["Ti", 0.5278, 0.8348, 0.5956], ["O", 0.7266, 0.45, 0.6873], ["O", 0.7635, 0.9699, 0.8586], ["O", 0.6783, 0.8359, 0.5773], ["Ti", 0.1063, 0.8108, 0.8486], ["O", 0.6283, 0.36, 0.7622], ["O", 0.2566, 0.2017, 0.7625], ["O", 0.113, 0.9466, 0.6263], ["O", 0.9968, 0.5049, 0.5787], ["O", 0.5112, 0.0949, 0.8412], ["O", 0.5389, 0.7884, 0.8043], ["Ti", 0.6688, 0.6513, 0.6047], ["O", 0.2157, 0.5215, 0.8963], ["Ti", 0.724, 0.4938, 0.7879], ["O", 0.3077, 0.1973, 0.8338], ["Ba", 0.5541, 0.8123, 0.6694], ["O", 0.8274, 0.174, 0.5789], ["O", 0.6757, 0.3565, 0.9673], ["Ba", 0.7825, 0.9591, 0.932], ["O", 0.8114, 0.4394, 0.8124], ["O", 0.1862, 0.8241, 0.9677], ["O", 0.3261, 0.1596, 0.5778], ["Ba", 0.0727, 0.944, 0.7534], ["Ba", 0.7909, 0.1939, 0.8335], ["O", 0.1852, 0.3644, 0.9658], ["Ti", 0.4799, 0.6195, 0.7882], ["O", 0.9999, 0.5552, 0.647], ["Ba", 0.7987, 0.367, 0.6114], ["O", 0.069, 0.1442, 0.9127], ["O", 0.3241, 0.9231, 0.7449], ["O", 0.2083, 0.615, 0.7164], ["O", 0.5219, 0.9155, 0.9118], ["O", 0.8729, 0.6538, 0.7725], ["Ba", 0.4888, 0.8479, 0.8651], ["O", 0.1473, 0.6593, 0.8481], ["Ti", 0.6802, 0.5201, 0.953], ["Ti", 0.009, 0.8565, 0.5965], ["O", 0.3847, 0.9061, 0.6898], ["O", 0.1182, 0.2998, 0.6415], ["O", 0.5108, 0.5014, 0.9673]]}, "structure_after_r2scan": {"lattice_angstrom": [[9.228, 5.328, 0.0], [-9.228, 5.328, 0.0], [0.0, 0.0, 50.277]], "sites_fractional": [["Si", 0.9974, 0.4985, 0.5464], ["Si", 0.166, 0.8323, 0.5452], ["Si", 0.0008, 0.0011, 0.544], ["Si", 0.1642, 0.3342, 0.5465], ["Si", 0.3349, 0.6678, 0.5446], ["Si", 0.3316, 0.1665, 0.5455], ["Si", 0.504, 0.502, 0.5444], ["Si", 0.6703, 0.8336, 0.5437], ["Si", 0.5019, 0.9979, 0.5442], ["Si", 0.6585, 0.329, 0.5457], ["Si", 0.8327, 0.664, 0.5446], ["Si", 0.8319, 0.1698, 0.5467], ["C", 0.1664, 0.6663, 0.5334], ["C", 0.3335, 0.9988, 0.5333], ["C", 0.1657, 0.1677, 0.5329], ["C", 0.3341, 0.5004, 0.5334], ["C", 0.5022, 0.8319, 0.5319], ["C", 0.4965, 0.333, 0.5321], ["C", 0.6693, 0.6679, 0.532], ["C", 0.8343, 0.0024, 0.5331], ["C", 0.6654, 0.1661, 0.5327], ["C", 0.8304, 0.4972, 0.5332], ["C", 0.9998, 0.8325, 0.5326], ["C", 0.9989, 0.3339, 0.5332], ["Si", 0.1664, 0.6663, 0.4954], ["Si", 0.3334, 0.9998, 0.4953], ["Si", 0.1665, 0.1672, 0.4952], ["Si", 0.333, 0.4996, 0.4954], ["Si", 0.5004, 0.8329, 0.4946], ["Si", 0.4991, 0.333, 0.495], ["Si", 0.6672, 0.6666, 0.4946], ["Si", 0.8336, 0.001, 0.4951], ["Si", 0.6667, 0.1669, 0.4952], ["Si", 0.8326, 0.499, 0.4955], ["Si", 1.0, 0.8329, 0.4949], ["Si", 0.9995, 0.3333, 0.4956], ["C", 0.1667, 0.5, 0.4826], ["C", 0.3333, 0.8333, 0.4826], ["C", 0.1667, 1.0, 0.4826], ["C", 0.3333, 0.3333, 0.4826], ["C", 0.5, 0.6667, 0.4826], ["C", 0.5, 0.1667, 0.4826], ["C", 0.6667, 0.5, 0.4826], ["C", 0.8333, 0.8333, 0.4826], ["C", 0.6667, 1.0, 0.4826], ["C", 0.8333, 0.3333, 0.4826], ["C", 0.0, 0.6667, 0.4826], ["C", 0.0, 0.1667, 0.4826], ["Si", 0.1667, 0.5, 0.4449], ["Si", 0.3333, 0.8333, 0.4449], ["Si", 0.1667, 1.0, 0.4449], ["Si", 0.3333, 0.3333, 0.4449], ["Si", 0.5, 0.6667, 0.4449], ["Si", 0.5, 0.1667, 0.4449], ["Si", 0.6667, 0.5, 0.4449], ["Si", 0.8333, 0.8333, 0.4449], ["Si", 0.6667, 1.0, 0.4449], ["Si", 0.8333, 0.3333, 0.4449], ["Si", 0.0, 0.6667, 0.4449], ["Si", 0.0, 0.1667, 0.4449], ["C", 0.1667, 0.6667, 0.4324], ["C", 0.3333, 0.0, 0.4324], ["C", 0.1667, 0.1667, 0.4324], ["C", 0.3333, 0.5, 0.4324], ["C", 0.5, 0.8333, 0.4324], ["C", 0.5, 0.3333, 0.4324], ["C", 0.6667, 0.6667, 0.4324], ["C", 0.8333, 0.0, 0.4324], ["C", 0.6667, 0.1667, 0.4324], ["C", 0.8333, 0.5, 0.4324], ["C", 0.0, 0.8333, 0.4324], ["C", 0.0, 0.3333, 0.4324], ["Si", 0.1667, 0.6667, 0.3948], ["Si", 0.3333, 0.0, 0.3948], ["Si", 0.1667, 0.1667, 0.3948], ["Si", 0.3333, 0.5, 0.3948], ["Si", 0.5, 0.8333, 0.3948], ["Si", 0.5, 0.3333, 0.3948], ["Si", 0.6667, 0.6667, 0.3948], ["Si", 0.8333, 0.0, 0.3948], ["Si", 0.6667, 0.1667, 0.3948], ["Si", 0.8333, 0.5, 0.3948], ["Si", 0.0, 0.8333, 0.3948], ["Si", 0.0, 0.3333, 0.3948], ["C", 1.0, 0.5, 0.3824], ["C", 0.1667, 0.8333, 0.3824], ["C", 0.0, 0.0, 0.3824], ["C", 0.1667, 0.3333, 0.3824], ["C", 0.3333, 0.6667, 0.3824], ["C", 0.3333, 0.1667, 0.3824], ["C", 0.5, 0.5, 0.3824], ["C", 0.6667, 0.8333, 0.3824], ["C", 0.5, 1.0, 0.3824], ["C", 0.6667, 0.3333, 0.3824], ["C", 0.8333, 0.6667, 0.3824], ["C", 0.8333, 0.1667, 0.3824], ["Si", 1.0, 0.5, 0.3447], ["Si", 0.1667, 0.8333, 0.3447], ["Si", 0.0, 0.0, 0.3447], ["Si", 0.1667, 0.3333, 0.3447], ["Si", 0.3333, 0.6667, 0.3447], ["Si", 0.3333, 0.1667, 0.3447], ["Si", 0.5, 0.5, 0.3447], ["Si", 0.6667, 0.8333, 0.3447], ["Si", 0.5, 1.0, 0.3447], ["Si", 0.6667, 0.3333, 0.3447], ["Si", 0.8333, 0.6667, 0.3447], ["Si", 0.8333, 0.1667, 0.3447], ["C", 0.1667, 0.6667, 0.3322], ["C", 0.3333, 0.0, 0.3322], ["C", 0.1667, 0.1667, 0.3322], ["C", 0.3333, 0.5, 0.3322], ["C", 0.5, 0.8333, 0.3322], ["C", 0.5, 0.3333, 0.3322], ["C", 0.6667, 0.6667, 0.3322], ["C", 0.8333, 0.0, 0.3322], ["C", 0.6667, 0.1667, 0.3322], ["C", 0.8333, 0.5, 0.3322], ["C", 0.0, 0.8333, 0.3322], ["C", 0.0, 0.3333, 0.3322], ["H", 0.1667, 0.6667, 0.3109], ["H", 0.3333, 0.0, 0.3109], ["H", 0.1667, 0.1667, 0.3109], ["H", 0.3333, 0.5, 0.3109], ["H", 0.5, 0.8333, 0.3109], ["H", 0.5, 0.3333, 0.3109], ["H", 0.6667, 0.6667, 0.3109], ["H", 0.8333, 0.0, 0.3109], ["H", 0.6667, 0.1667, 0.3109], ["H", 0.8333, 0.5, 0.3109], ["H", 0.0, 0.8333, 0.3109], ["H", 0.0, 0.3333, 0.3109], ["Si", 0.001, 0.5021, 0.999], ["Si", 0.1743, 0.8358, 0.9992], ["Si", 0.9975, 0.9991, 0.9984], ["Si", 0.1639, 0.3343, 0.9977], ["Si", 0.3325, 0.6657, 0.0097], ["Si", 0.3328, 0.1646, 0.9971], ["Si", 0.5021, 0.4994, 0.0002], ["Si", 0.6624, 0.8275, 0.9993], ["Si", 0.4993, 0.0002, 1.0], ["Si", 0.6681, 0.3347, 0.0005], ["Si", 0.8374, 0.6698, 0.0008], ["Si", 0.8309, 0.1658, 0.9982], ["C", 0.1661, 0.6665, 0.0135], ["C", 0.3348, 0.0023, 0.0124], ["C", 0.1666, 0.168, 0.0105], ["C", 0.3341, 0.4981, 0.0121], ["C", 0.5002, 0.8335, 0.0135], ["C", 0.4988, 0.3319, 0.0119], ["C", 0.6676, 0.6654, 0.0127], ["C", 0.8298, 0.9979, 0.0115], ["C", 0.6667, 0.1675, 0.012], ["C", 0.8346, 0.5013, 0.0125], ["C", 0.0045, 0.835, 0.0118], ["C", 0.9989, 0.3333, 0.0114], ["Si", 0.1654, 0.6667, 0.0511], ["Si", 0.3334, 0.0013, 0.0496], ["Si", 0.1661, 0.1665, 0.0488], ["Si", 0.3333, 0.4982, 0.0508], ["Si", 0.5009, 0.8345, 0.0511], ["Si", 0.4996, 0.3324, 0.0496], ["Si", 0.6675, 0.6665, 0.05], ["Si", 0.8329, 0.9997, 0.0492], ["Si", 0.6667, 0.1673, 0.0497], ["Si", 0.8334, 0.4997, 0.0499], ["Si", 0.0011, 0.8342, 0.0495], ["Si", 0.9991, 0.3322, 0.0492], ["C", 0.1667, 0.5, 0.0625], ["C", 0.3333, 0.8333, 0.0625], ["C", 0.1667, 1.0, 0.0625], ["C", 0.3333, 0.3333, 0.0625], ["C", 0.5, 0.6667, 0.0625], ["C", 0.5, 0.1667, 0.0625], ["C", 0.6667, 0.5, 0.0625], ["C", 0.8333, 0.8333, 0.0625], ["C", 0.6667, 1.0, 0.0625], ["C", 0.8333, 0.3333, 0.0625], ["C", 0.0, 0.6667, 0.0625], ["C", 0.0, 0.1667, 0.0625], ["Si", 0.1667, 0.5, 0.1002], ["Si", 0.3333, 0.8333, 0.1002], ["Si", 0.1667, 1.0, 0.1002], ["Si", 0.3333, 0.3333, 0.1002], ["Si", 0.5, 0.6667, 0.1002], ["Si", 0.5, 0.1667, 0.1002], ["Si", 0.6667, 0.5, 0.1002], ["Si", 0.8333, 0.8333, 0.1002], ["Si", 0.6667, 1.0, 0.1002], ["Si", 0.8333, 0.3333, 0.1002], ["Si", 0.0, 0.6667, 0.1002], ["Si", 0.0, 0.1667, 0.1002], ["C", 0.1667, 0.6667, 0.1127], ["C", 0.3333, 0.0, 0.1127], ["C", 0.1667, 0.1667, 0.1127], ["C", 0.3333, 0.5, 0.1127], ["C", 0.5, 0.8333, 0.1127], ["C", 0.5, 0.3333, 0.1127], ["C", 0.6667, 0.6667, 0.1127], ["C", 0.8333, 0.0, 0.1127], ["C", 0.6667, 0.1667, 0.1127], ["C", 0.8333, 0.5, 0.1127], ["C", 0.0, 0.8333, 0.1127], ["C", 0.0, 0.3333, 0.1127], ["Si", 0.1667, 0.6667, 0.1503], ["Si", 0.3333, 0.0, 0.1503], ["Si", 0.1667, 0.1667, 0.1503], ["Si", 0.3333, 0.5, 0.1503], ["Si", 0.5, 0.8333, 0.1503], ["Si", 0.5, 0.3333, 0.1503], ["Si", 0.6667, 0.6667, 0.1503], ["Si", 0.8333, 0.0, 0.1503], ["Si", 0.6667, 0.1667, 0.1503], ["Si", 0.8333, 0.5, 0.1503], ["Si", 0.0, 0.8333, 0.1503], ["Si", 0.0, 0.3333, 0.1503], ["C", 1.0, 0.5, 0.1627], ["C", 0.1667, 0.8333, 0.1627], ["C", 0.0, 0.0, 0.1627], ["C", 0.1667, 0.3333, 0.1627], ["C", 0.3333, 0.6667, 0.1627], ["C", 0.3333, 0.1667, 0.1627], ["C", 0.5, 0.5, 0.1627], ["C", 0.6667, 0.8333, 0.1627], ["C", 0.5, 1.0, 0.1627], ["C", 0.6667, 0.3333, 0.1627], ["C", 0.8333, 0.6667, 0.1627], ["C", 0.8333, 0.1667, 0.1627], ["Si", 1.0, 0.5, 0.2003], ["Si", 0.1667, 0.8333, 0.2003], ["Si", 0.0, 0.0, 0.2003], ["Si", 0.1667, 0.3333, 0.2003], ["Si", 0.3333, 0.6667, 0.2003], ["Si", 0.3333, 0.1667, 0.2003], ["Si", 0.5, 0.5, 0.2003], ["Si", 0.6667, 0.8333, 0.2003], ["Si", 0.5, 1.0, 0.2003], ["Si", 0.6667, 0.3333, 0.2003], ["Si", 0.8333, 0.6667, 0.2003], ["Si", 0.8333, 0.1667, 0.2003], ["C", 0.1667, 0.6667, 0.2129], ["C", 0.3333, 0.0, 0.2129], ["C", 0.1667, 0.1667, 0.2129], ["C", 0.3333, 0.5, 0.2129], ["C", 0.5, 0.8333, 0.2129], ["C", 0.5, 0.3333, 0.2129], ["C", 0.6667, 0.6667, 0.2129], ["C", 0.8333, 0.0, 0.2129], ["C", 0.6667, 0.1667, 0.2129], ["C", 0.8333, 0.5, 0.2129], ["C", 0.0, 0.8333, 0.2129], ["C", 0.0, 0.3333, 0.2129], ["H", 0.1667, 0.6667, 0.2341], ["H", 0.3333, 0.0, 0.2341], ["H", 0.1667, 0.1667, 0.2341], ["H", 0.3333, 0.5, 0.2341], ["H", 0.5, 0.8333, 0.2341], ["H", 0.5, 0.3333, 0.2341], ["H", 0.6667, 0.6667, 0.2341], ["H", 0.8333, 0.0, 0.2341], ["H", 0.6667, 0.1667, 0.2341], ["H", 0.8333, 0.5, 0.2341], ["H", 0.0, 0.8333, 0.2341], ["H", 0.0, 0.3333, 0.2341], ["Ba", 0.7191, 0.5903, 0.7263], ["O", 0.834, 0.6735, 0.5781], ["O", 0.8998, 0.3847, 0.8801], ["O", 0.9991, 0.9903, 0.5775], ["O", 0.0586, 0.3021, 0.8463], ["Ba", 0.2759, 0.3972, 0.7337], ["O", 0.5292, 0.6199, 0.7538], ["O", 0.0139, 0.5259, 0.9675], ["O", 0.1164, 0.8356, 0.8128], ["O", 0.8669, 0.0207, 0.7905], ["Ba", 0.135, 0.2229, 0.8025], ["O", 0.4334, 0.2301, 0.6606], ["O", 0.5322, 0.9166, 0.6267], ["O", 0.5148, 0.5179, 0.6851], ["Ti", 0.8566, 0.0306, 0.7044], ["O", 0.2275, 0.9203, 0.8697], ["O", 0.044, 0.1748, 0.709], ["O", 0.8059, 0.8744, 0.7261], ["Ti", 0.0803, 0.4513, 0.8671], ["O", 0.829, 0.793, 0.6195], ["O", 0.7333, 0.0986, 0.7108], ["O", 0.3503, 0.6846, 0.5778], ["Ba", 0.6483, 0.9161, 0.7601], ["O", 0.6301, 0.8011, 0.9678], ["Ti", 0.574, 0.4174, 0.665], ["O", 0.9854, 0.9874, 0.9666], ["Ba", 0.1682, 0.5344, 0.6145], ["Ba", 0.7147, 0.456, 0.8684], ["Ba", 0.9766, 0.3922, 0.685], ["Ba", 0.7922, 0.7955, 0.8188], ["O", 0.8409, 0.9666, 0.6707], ["Ba", 0.9812, 0.3632, 0.9334], ["O", 0.5007, 0.9832, 0.9684], ["Ba", 0.3418, 0.3422, 0.6091], ["O", 0.152, 0.8326, 0.5786], ["Ti", 0.3765, 0.1029, 0.8574], ["Ba", 0.0264, 0.0524, 0.867], ["O", 0.1662, 0.3404, 0.5787], ["Ba", 0.1034, 0.6119, 0.7878], ["O", 0.4561, 0.2275, 0.8845], ["Ba", 0.0566, 0.8656, 0.9347], ["O", 0.923, 0.7279, 0.8576], ["O", 0.0742, 0.7902, 0.7084], ["Ba", 0.5295, 0.1371, 0.9316], ["O", 0.3405, 0.1638, 0.9647], ["Ba", 0.2896, 0.3017, 0.928], ["O", 0.8314, 0.6677, 0.9672], ["Ba", 0.8905, 0.0716, 0.6163], ["Ba", 0.5244, 0.1404, 0.7103], ["O", 0.6353, 0.3181, 0.5773], ["O", 0.2703, 0.4797, 0.7837], ["O", 0.8237, 0.1674, 0.9659], ["O", 0.5818, 0.5049, 0.8034], ["Ba", 0.3906, 0.0893, 0.789], ["Ba", 0.3721, 0.7331, 0.9475], ["Ti", 0.2258, 0.7654, 0.7194], ["Ba", 0.3788, 0.0356, 0.6129], ["O", 0.517, 0.6668, 0.619], ["O", 0.5302, 0.5206, 0.577], ["Ba", 0.1522, 0.1282, 0.6675], ["Ba", 0.9322, 0.7218, 0.6618], ["O", 0.5043, 0.9746, 0.5768], ["O", 0.6752, 0.5016, 0.9178], ["O", 0.6447, 0.5029, 0.631], ["Ti", 0.5171, 0.8244, 0.5955], ["O", 0.7119, 0.4146, 0.6856], ["O", 0.7507, 0.9363, 0.8549], ["O", 0.6728, 0.8294, 0.5778], ["Ti", 0.1, 0.7747, 0.8466], ["O", 0.6178, 0.3185, 0.7606], ["O", 0.2474, 0.1707, 0.7615], ["O", 0.1051, 0.9319, 0.6268], ["O", 0.9952, 0.5032, 0.5786], ["O", 0.5054, 0.07, 0.8395], ["O", 0.529, 0.7514, 0.8023], ["Ti", 0.6639, 0.643, 0.6042], ["O", 0.1976, 0.4877, 0.895], ["Ti", 0.7119, 0.4539, 0.7865], ["O", 0.2936, 0.1604, 0.8328], ["Ba", 0.5452, 0.785, 0.6686], ["O", 0.8262, 0.171, 0.5788], ["O", 0.6728, 0.3514, 0.967], ["Ba", 0.7811, 0.9705, 0.9335], ["O", 0.8025, 0.4038, 0.8105], ["O", 0.1938, 0.8281, 0.9676], ["O", 0.3245, 0.1619, 0.5776], ["Ba", 0.0435, 0.9208, 0.7522], ["Ba", 0.7811, 0.1595, 0.8307], ["O", 0.177, 0.3606, 0.9658], ["Ti", 0.4681, 0.5791, 0.7877], ["O", 0.9965, 0.5484, 0.6472], ["Ba", 0.7968, 0.3591, 0.6106], ["O", 0.0511, 0.0923, 0.9118], ["O", 0.2737, 0.8556, 0.7523], ["O", 0.1648, 0.5706, 0.7215], ["O", 0.5145, 0.9025, 0.9113], ["O", 0.8548, 0.6182, 0.7709], ["Ba", 0.4778, 0.8239, 0.8654], ["O", 0.1399, 0.6231, 0.8454], ["Ti", 0.6744, 0.5115, 0.9523], ["Ti", 0.0033, 0.8467, 0.5962], ["O", 0.3875, 0.8666, 0.6986], ["O", 0.1002, 0.295, 0.6439], ["O", 0.5073, 0.4965, 0.9668]]}, "definitions": "The barrier for holes is the channel's valence edge less the insulator's, and that for electrons is the insulator's conduction edge less the channel's. By our own rule, the glass's valence edge passes over one filled level for every 20 anions, which in oxides usually puts it 0.2 to 0.7 eV under the highest, and with nitrogen can put it further. Its conduction edge passes over up to as many empty levels that are spread over fewer than ten atoms.", "run_times": ["r²SCAN and HSE06 on the channel's crystal (8 atoms): 8 s on 16 vCPUs (Intel Xeon).", "melt, quench and vibrations of the glass with PET-MAD, 6 runs (92 atoms): 1,592 to 2,067 s each on 4 vCPUs (AMD EPYC).", "r²SCAN relaxation of the glass in the DFT code, 6 runs (92 atoms): 388 to 968 s each on 16 vCPUs (Intel Xeon).", "levels of the glass in the DFT code, once with HSE06 and twice with dielectric-dependent PBE0, 6 runs (92 atoms): 387 to 538 s each on 16 vCPUs (Intel Xeon).", "melt and quench of the insulator on the channel with PET-MAD, 10 runs (272 atoms): 1,308 to 2,145 s each on 16 vCPUs (AMD EPYC).", "r²SCAN relaxation of the stack in the DFT code, 10 runs (368 atoms): 304 to 616 s each on 16 vCPUs (Intel Xeon)."]}